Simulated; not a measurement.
{"formula": "AlSiO3(OH)", "space_group": "P2_1/c", "property": "Bader charges", "method": {"name": "r²SCAN, with Bader's analysis of the density", "program": "our DFT code", "known_error": "In our tests on over 100 crystals, our DFT code's and VASP's mean charges of an element differed by 0.01 e in the median, and by about 0.3 e at most, in perchlorates, where our DFT code's match a calculation with all the electrons."}, "notes": ["Sites are numbered by element in the order of the structure's list, and are given only where an element's atoms differ by 0.05 e or more.", "A Bader charge is not an oxidation state: in a salt it's usually smaller, and in an alloy it also counts how the atoms share the space.", "Our own script averages the atoms' charges, and gives any maximum of the density on a bond between two like atoms of a non-metal or metalloid to those atoms.", "The remaining notes are on the crystal's structure and ground state.", "The measured crystal that matches it was made under high pressure, and may be only metastable at normal pressure.", "The gap in r²SCAN is typically 20 to 30% too narrow, by our tests."], "values": {"mean_charges_e": {"Al": 2.6, "H": 0.64, "Si": 3.33, "O": -1.64}, "charges_of_unlike_sites_e": {"O1": -1.53, "O2": -1.66, "O3": -1.68, "O4": -1.69}, "mean_basin_volumes_Å3": {"Al": 3.2, "H": 1.2, "Si": 2.6, "O": 11.7}}, "structure": {"cell": {"a": 7.002, "b": 4.373, "c": 9.185, "beta": 129.99}, "sites": [["Al", "4e", 0.1397, 0.029, 0.4353], ["H", "4e", 0.1373, 0.5359, 0.6878], ["Si", "4e", 0.4076, 0.0265, 0.8199], ["O", "4e", 0.1307, 0.7037, 0.7592], ["O", "4e", 0.1376, 0.1945, 0.6243], ["O", "4e", 0.3734, 0.1886, 0.9796], ["O", "4e", 0.3938, 0.7007, 0.1535]], "relaxed_in": "r²SCAN", "starting_structure": "a measured one from the Crystallography Open Database"}, "ground_state": {"method": "r²SCAN", "program": "our DFT code", "energy_above_hull_meV_per_atom": 63, "magnetic_order": "none"}, "run_times": {"this_property": ["Our DFT code, r²SCAN single point with Bader charges (28 atoms, 192 k-points): 14 s on 16 vCPUs (AMD EPYC)."]}}